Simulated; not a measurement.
{"formula": "MgCo6As2P2", "space_group": "Amm2", "property": "magnetic ground state among collinear orders", "method": {"name": "r²SCAN", "program": "dft", "known_error": "On metals of V to Ni other than oxides and halides in our tests, it told rightly whether a magnet has a net moment or is an antiferromagnet in 82 of 96, made strong magnets' net moments 14% too large on average, and gave moments to 13 of 22 that have no magnetic order. Its competing phases and elements may have used any of our builds. Put on one zero, their energies agreed within 0.13 meV per atom in nine of ten, but about one magnetic run in fifty ended in another state."}, "notes": ["The moments are spins alone, and a site's is that within a sphere whose radius is about 0.4 of its atom's shortest bond.", "A label such as Co1 counts that element's sites, in the structure's order.", "The polarisation is averaged over about 0.1 eV.", "Moments that are too large can reverse the polarisation's sign, as they do in iron.", "r²SCAN puts the magnetic metals Cr, Fe and Co too low in energy beside many of their compounds, so one that has been made can seem unstable, most of all where that element is among its competing phases.", "In our tests r²SCAN made most magnetic metals' net moments too large, a few by over half. A weak moment can be several times too large, and even a large one may not be real."], "caution": "Some of these results are doubtful; see the notes after them.", "structure": {"cell": {"a": 3.412, "b": 6.688, "c": 11.555}, "sites": [["Mg", "2a", 0, 0, 0], ["Co", "2a", 0, 0, 0.4688], ["Co", "2b", 0.5, 0, 0.8154], ["Co", "4d", 0, 0.2, 0.2833], ["Co", "4e", 0.5, 0.1992, 0.602], ["As", "2a", 0, 0, 0.6751], ["As", "2b", 0.5, 0, 0.1906], ["P", "4e", 0.5, 0.2223, 0.4155]], "relaxed_in": "r²SCAN", "starting_structure": "a calculated one from the Open Quantum Materials Database"}, "values": {"magnetic_order": "ferromagnetic", "kind_of_order_is_decided_in_this_method": true, "net_moment_μB_per_formula_unit": 2.47, "magnetisation_T": 0.22, "site_moments_μB": {"Co1": 0.62, "Co2": 0.38, "Co3": 0.61, "Co4": 0.29}, "spin_polarisation_at_fermi_level_percent": 14, "list_of_orders": [{"order": "parallel spins", "energy_meV_per_magnetic_atom": 0}, {"order": "no moments", "energy_meV_per_magnetic_atom": 34}]}, "ground_state": {"method": "r²SCAN", "program": "dft", "energy_above_hull_meV_per_atom": 88}, "notes_on_the_results": {"notes": ["By their coarse meshes of k-points, the list's energies can be several meV off.", "This is the lowest state found from ten collinear starts. The list's distances and energies, per magnetic atom, are from rougher runs with fewer k-points, on the structure relaxed from parallel spins. With the two compared states relaxed and with the full k-points, the best other state lies 31 meV per magnetic atom higher. The atoms that count as magnetic here are 2/3 of the Co."]}}